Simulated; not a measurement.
{"formula": "LiBi4Nb3O14", "space_group": "C2/c", "property": "spin–orbit splittings at the band edges", "method": {"name": "r²SCAN with spin–orbit coupling", "program": "dft", "known_error": "In our tests on 11 semiconductors with no atom heavier than tellurium, r²SCAN's split-off energies were typically 5% under the measured ones (in Carrier and Wei, arXiv:cond-mat/0403409), while its gaps are usually too narrow, and its spin splittings have had only one test against measurement (Sakano et al., arXiv:1205.3005)."}, "notes": ["The bands, and so the gap, were made self-consistent with spin–orbit coupling, with no atom moved.", "The crystal has an inversion, which with time reversal keeps every level twofold, so no band's spins are split.", "Coordinates of k are in the reciprocal axes of the conventional cell.", "The remaining notes are on the crystal's structure and ground state.", "With spin–orbit coupling a gap in r²SCAN is usually too narrow, so it needn't be nearer the real one than the gap without."], "caution": "The crystal's structure or ground state is in some doubt; see the notes after the results.", "values": {"r²SCAN_gap_without_the_coupling_eV": 3.2, "r²SCAN_gap_with_the_coupling_eV": 3.02, "valence_top_at": "near k = (0.08, 0, −0.38)", "conduction_bottom_at": "near k = (0.33, 0, 0.17)", "valence_spin_splitting_meV": 0, "valence_spin_splitting_coefficient_α_eV_Å": 0, "conduction_spin_splitting_meV": 0, "conduction_spin_splitting_coefficient_α_eV_Å": 0}, "measured": ["Measured: band gap 3.0 eV.", "Measured: band gap 3.0 eV (UV-visible spectra)."], "structure": {"cell": {"a": 13.081, "b": 7.699, "c": 12.184, "beta": 101.71}, "sites": [["Li", "4e", 0, 0.0295, 0.25], ["Bi", "8f", 0.1162, 0.108, 0.0071], ["Bi", "8f", 0.1167, 0.3591, 0.4787], ["Nb", "4e", 0, 0.63, 0.25], ["Nb", "8f", 0.2481, 0.1251, 0.7598], ["O", "8f", 0.0033, 0.3554, 0.9148], ["O", "8f", 0.0174, 0.0911, 0.4105], ["O", "8f", 0.1075, 0.167, 0.7799], ["O", "8f", 0.1114, 0.4665, 0.2707], ["O", "8f", 0.2018, 0.147, 0.5874], ["O", "8f", 0.2036, 0.1463, 0.2173], ["O", "8f", 0.2091, 0.4468, 0.0885]], "relaxed_in": "r²SCAN", "starting_structure": "a measured one from the Crystallography Open Database"}, "ground_state": {"method": "r²SCAN", "program": "dft", "energy_above_hull_meV_per_atom": 0, "magnetic_order": "none"}, "notes_on_the_results": {"notes": ["Without the coupling, neither edge is a threefold level that lies clear of the other bands, so no split-off energy is given.", "The remaining notes are on the crystal's structure and ground state.", "The ground state's band edges weren't searched for again with spin–orbit coupling, so its gap with that may be too wide.", "Without spin–orbit coupling, a wide gap in r²SCAN of an oxide of Bi is typically within about 10% of the measured edge of absorption."]}, "run_times": {"this_property": ["r²SCAN+SOC single point with band energies (44 atoms, 18 k-points, with a search for the band edges over many further k-points): 36 s on 16 vCPUs (AMD EPYC)."]}}